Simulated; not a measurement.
{"formula": "LiNbO3", "space_group": "R3c", "property": "an insulator's onset of absorption, refractive index and limiting solar efficiency", "method": {"name": "an absorption spectrum, starting from the crystal as relaxed in r²SCAN", "program": "dft", "settings": {"gap": "G0W0", "wavelength": 589, "thickness": 500}, "run_in": "r²SCAN", "by_quantity": ["optical gap: r²SCAN with independent particles and G₀W₀'s gap, where absorption reaches 1 per μm; by direct transitions alone, 0.06 eV above the indirect gap", "band gap: G₀W₀ from r²SCAN", "birefringence: r²SCAN with independent particles and G₀W₀'s gap, at 589 nm; in size", "birefringence: r²SCAN with independent particles and G₀W₀'s gap, at long wavelengths; in size", "electronic permittivity: r²SCAN with independent particles and G₀W₀'s gap; a mean over directions", "refractive index: r²SCAN with independent particles and G₀W₀'s gap, at 589 nm; a mean over directions", "refractive index: r²SCAN with independent particles and G₀W₀'s gap, at long wavelengths; a mean over directions"], "in_general": "Direct transitions are summed as independent particles, usually on r²SCAN's bands, and all are moved by one shift, to the chosen method's least direct gap. Excitons, local fields, phonons and spin–orbit coupling are left out. Abbe numbers are typically a quarter too high, and absorption near the edge is often only half the measured. The DFT code gives the shifted dielectric function and the gap's transitions, from few k-points, since it interpolates by k·p theory. Our own scripts work out the absorption, indices, Kane energy and a film's limiting efficiency under NREL's ASTM G173 spectrum.", "caveats": ["A shift to G₀W₀'s gap, with no excitons to draw the absorption back down, tends to make the index and its dispersion too low, most where the gap is wide."]}, "notes": ["A shift to G₀W₀'s gap, with no excitons to draw the absorption back down, tends to make the index and its dispersion too low, most where the gap is wide. Our tests of the index and the Abbe number were with HSE06's gap."], "values": {"photon_energy_at_which_absorption_reaches_1_per_μm_in_eV": "5.44 (by direct transitions alone, 0.06 eV above the indirect gap)", "height_of_the_onset_of_absorption_above_the_band_gap_in_eV": 0.06, "Kane_energy_of_the_transition_across_the_least_direct_gap_in_eV": 0.33, "spread_of_the_onset_of_absorption_between_polarisations_in_eV": 0.03, "absorption_coefficient_at_589_nm_in_per_μm": 0, "limiting_solar_efficiency_of_a_film_500_nm_thick_in_%": 0, "refractive_index_at_589_nm": 2.19, "refractive_index_at_589_nm_if_that_lies_below_the_direct_gap": 2.19, "long-wave_refractive_index_by_independent_particles": 2.13, "electronic_permittivity_by_independent_particles": 4.56, "birefringence_at_589_nm": 0.101, "birefringence_at_589_nm_if_that_lies_below_the_direct_gap": 0.101, "long-wave_birefringence_by_independent_particles": 0.094, "Abbe_number": 29.1, "band_gap_by_G₀W₀_to_which_the_spectrum_is_moved_in_eV": 5.37}, "structure": {"cell": {"a": 5.138, "c": 13.885}, "sites": [["Li", "6a", 0, 0, 0], ["Nb", "6a", 0, 0, 0.218], ["O", "18b", 0.0448, 0.3436, 0.281]], "relaxed_in": "r²SCAN", "starting_structure": "a measured one from the Crystallography Open Database"}, "notes_on_the_results": {"notes": ["Optical spectrum by independent particles, in the DFT code with r²SCAN, without excitons, local fields, phonons or spin–orbit coupling. Every transition is moved up by 1.36 eV, which makes the least direct gap the same as in G₀W₀ from r²SCAN, 5.44 eV. The band gap in G₀W₀ from r²SCAN is 5.37 eV, and without phonons nothing is absorbed between the two.", "The transition across r²SCAN's least direct gap, at Γ, is weak: its Kane energy 2|p|²/m is 0.33 eV, as a mean over polarisations (0.50 across c and 0.00 along c). Both ends of the gap are degenerate there, and the Kane energy is for one state at one end, summed over those at the other. If their numbers differ, that one state is at the end with fewer. The first one at that point whose mean Kane energy is 1 eV or more lies 0.88 eV higher.", "Averaged over polarisations, absorption reaches 1 per μm (10⁴ cm⁻¹) at 5.44 eV, which is 0.06 eV above the band gap of 5.37 eV, and 10 per μm at 5.63 eV. At 589 nm (2.10 eV) there is none.", "The polarisations' onsets lie close together: their spread, from where one reaches 1 per μm to where all do, is 0.03 eV.", "Up to 12 eV, the mean ε₂ has peaks of 8.8 at 6.1 eV, 10 at 6.9 eV and 5.8 at 10.5 eV.", "With the ions held, the mean permittivity is 4.56 in the static limit, for a long-wave index of 2.13 and a birefringence of 0.094. At 589 nm the mean refractive index is 2.19 (2.22 across c and 2.12 along c), with a birefringence of 0.101. The mean index rises by 0.0409 from 656 to 486 nm, for an Abbe number of 29.1.", "So wide a gap takes little sunlight: a film 500 nm thick would have a limiting efficiency of 0.0%."]}, "run_times": {"this_calculation": ["G₀W₀@r²SCAN quasiparticle energies with their ground state, 5 runs (10 atoms): from 5 s (4 k-points, 274 bands, 100 eV screening cutoff) to 4.7 min (4×4×4 k-mesh, 274 bands, 100 eV screening cutoff) on 4 vCPUs (AMD EPYC), summing to 6.9 min.", "G₀W₀@r²SCAN quasiparticle energies with their ground state (10 atoms, 4 k-points, 1,956 bands, 400 eV screening cutoff): 2.0 min on 16 vCPUs (AMD EPYC).", "r²SCAN single point with band energies (10 atoms, 108 k-points, bands at 12 k-points): 9 s on 4 vCPUs (Intel Xeon).", "r²SCAN single point with independent-particle optics, 2 runs (10 atoms, 196 k-points): 15 s (1 k-point for the optics, 27 empty bands) and 1.7 min (36 empty bands) on 4 vCPUs.", "Together these used 69 vCPU-minutes."]}}